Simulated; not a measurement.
{"formula": "Cs2IrO2F4", "space_group": "C2/m", "property": "electric field gradients and quadrupole couplings", "method": {"name": "r²SCAN", "program": "dft", "known_error": "These runs use the DFT code's usual PAW data, as the ground state did."}, "notes": ["The gradients are for atoms at rest. Vzz is the tensor's principal value of largest size. A coupling is the size of eQVzz/h, for the isotope's tabulated quadrupole moment Q (Stone, IAEA, INDC(NDS)-0833, 2021).", "Spin–orbit coupling is left out, which can move the gradients at and beside Ir. In our tests it moved some heavy elements' by next to nothing, and Bi's in Bi₂Se₃ by over half.", "The gradients are those of the magnetic state, whose order, uneven filling of the orbitals or slight distortion can give a site a gradient or an asymmetry that the structure's symmetry forbids. Where it makes a site's atoms differ, the largest is given. An NQR line leaves out the hyperfine field of that order, which would split it.", "The gradient at Ir depends on how its open d shell is filled, which spin–orbit coupling, left out here, can change. In our tests on four salts of Fe with nearly degenerate d orbitals, the splittings were mostly 1.6 to 3 times too large.", "The remaining notes are on the crystal's structure and ground state.", "r²SCAN can choose the wrong magnetic order, or give one to a crystal that really has none."], "caution": "Some of these results are doubtful; see the notes after them.", "structure": {"cell": {"a": 10.746, "b": 6.318, "c": 4.985, "beta": 90.61}, "sites": [["Cs", "4i", 0.3335, 0, 0.7022], ["Ir", "2a", 0, 0, 0], ["O", "4i", 0.1347, 0, 0.2113], ["F", "8j", 0.0758, 0.2269, 0.7876]], "relaxed_in": "r²SCAN", "starting_structure": "a calculated one from the Alexandria database"}, "values": {"sites": {"Cs": {"Vzz_1e21_V_per_m2": 3.09, "asymmetry": 0.11, "isotope": "133Cs", "quadrupole_coupling_size_MHz": 0.256, "highest_NQR_line_MHz": 0.055}, "Ir": {"Vzz_1e21_V_per_m2": 51.2, "asymmetry": 0.93, "Vzz_axis": "at 89° to its shortest bond (to O)", "isotope": "191Ir", "quadrupole_coupling_size_MHz": 1011, "highest_NQR_line_MHz": 574}, "O": {"Vzz_1e21_V_per_m2": 9.62, "asymmetry": 0.34, "isotope": "17O", "quadrupole_coupling_size_MHz": 5.96, "highest_NQR_line_MHz": 1.75}, "F": {"Vzz_1e21_V_per_m2": 19.3, "asymmetry": 0.08}}}, "ground_state": {"method": "r²SCAN", "program": "dft", "energy_above_hull_meV_per_atom": 16, "magnetic_order": "antiferromagnetic"}, "notes_on_the_results": {"notes": ["By Löwdin's projections in the DFT code, Ir's d orbitals hold 6.53 electrons, and dxy + dx²−y² − (dxz + dyz)/2 − dz² is −0.03, with z along the axis of Vzz. These counts move charge from anions to cations, so they compare only between sites with like neighbours, and to about 0.03 electron. A positive imbalance makes Vzz more positive, but uneven p orbitals, which aren't counted, often outweigh it.", "The gradient at Ir is less sure than the known error says.", "Where the asymmetry is near 1, Vzz's sign and axis say little.", "The remaining notes are on the crystal's structure and ground state.", "In r²SCAN, a gap as narrow as this crystal's is often half the real one, or less.", "We don't give the band gap with spin–orbit coupling, which is in doubt."]}, "run_times": {"this_property": ["r²SCAN single point with electric field gradients (18 atoms, 126 k-points, spin-polarised): 53 s on 16 vCPUs (Intel Xeon).", "r²SCAN single point (18 atoms, 126 k-points, spin-polarised): 57 s on 16 vCPUs (Intel Xeon).", "Together these used 29 vCPU-minutes."]}}